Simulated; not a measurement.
{"formula": "AuAsO4", "space_group": "Cc", "property": "electric field gradients and quadrupole couplings", "method": {"name": "r²SCAN+rVV10", "program": "dft", "known_error": "These runs use's own PAW data, which differ from the ground state's."}, "notes": ["The gradients are for atoms at rest. Vzz is the tensor's principal value of largest size. A coupling is the size of eQVzz/h, for the isotope's tabulated quadrupole moment Q (Stone, IAEA, INDC(NDS)-0833, 2021). A site's number counts its element's sites in the structure's order.", "Spin–orbit coupling is left out, which can move the gradients at and beside Au. In our tests it moved some heavy elements' by next to nothing, and Bi's in Bi₂Se₃ by over half.", "The remaining notes are on the crystal's structure and ground state.", "In our tests on compounds of Rh, Ir, Pd, Pt or Au with oxygen or a halogen, the gap in r²SCAN+rVV10 was typically 30 to 50% narrower than HSE06's, which may itself be too wide."], "caution": "Some of these results are doubtful; see the notes after them.", "values": {"sites": {"Au": {"Vzz_1e21_V_per_m2": 13.2, "asymmetry": 0.99, "isotope": "197Au", "quadrupole_coupling_size_MHz": 175, "highest_NQR_line_MHz": 101}, "As": {"Vzz_1e21_V_per_m2": 7.44, "asymmetry": 0.59, "isotope": "75As", "quadrupole_coupling_size_MHz": 56.0, "highest_NQR_line_MHz": 29.6}, "O1": {"Vzz_1e21_V_per_m2": 13.7, "asymmetry": 0.8, "isotope": "17O", "quadrupole_coupling_size_MHz": 8.51, "highest_NQR_line_MHz": 2.33}, "O2": {"Vzz_1e21_V_per_m2": -15.9, "asymmetry": 0.45, "isotope": "17O", "quadrupole_coupling_size_MHz": 9.85, "highest_NQR_line_MHz": 2.85}, "O3": {"Vzz_1e21_V_per_m2": 13.6, "asymmetry": 0.98, "isotope": "17O", "quadrupole_coupling_size_MHz": 8.41, "highest_NQR_line_MHz": 2.23}, "O4": {"Vzz_1e21_V_per_m2": -15.3, "asymmetry": 0.44, "isotope": "17O", "quadrupole_coupling_size_MHz": 9.47, "highest_NQR_line_MHz": 2.74}}}, "structure": {"cell": {"a": 5.704, "b": 10.562, "c": 6.196, "beta": 108.62}, "sites": [["Au", "4a", 0, 0.1359, 0], ["As", "4a", 0.0888, 0.3356, 0.6276], ["O", "4a", 0.1032, 0.186, 0.7331], ["O", "4a", 0.1431, 0.3192, 0.3693], ["O", "4a", 0.3508, 0.0771, 0.1499], ["O", "4a", 0.3635, 0.416, 0.7504]], "relaxed_in": "r²SCAN+rVV10", "starting_structure": "a calculated one from the Alexandria database"}, "ground_state": {"method": "r²SCAN+rVV10", "program": "dft", "energy_above_hull_meV_per_atom": 102, "magnetic_order": "none"}, "notes_on_the_results": {"notes": ["By Löwdin's projections in the DFT code, Au's d orbitals hold 8.97 electrons, and dxy + dx²−y² − (dxz + dyz)/2 − dz² is +0.34, with z along the axis of Vzz. These counts move charge from anions to cations, so they compare only between sites with like neighbours, and to about 0.03 electron. A positive imbalance makes Vzz more positive, but uneven p orbitals, which aren't counted, often outweigh it.", "The gradient at Au is less sure than the known error says. Those of linear gold(I) were 11 to 38% too small, and those of square-planar gold(III) up to 1.9 mm/s off, most of all where the measured one is near zero.", "Where the asymmetry is near 1, Vzz's sign and axis say little.", "The remaining notes are on the crystal's structure and ground state.", "The crystal lies 102 meV per atom above another structure of this formula, one from the Materials Project in space group C2/c."]}, "run_times": {"this_property": ["r²SCAN+rVV10 single point with electric field gradients (12 atoms, 240 k-points): 66 s on 4 vCPUs (Intel Xeon).", "r²SCAN+rVV10 single point (12 atoms, 240 k-points): 30 s on 16 vCPUs (Intel Xeon).", "Together these used 12 vCPU-minutes."]}}